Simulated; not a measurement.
{"formula": "CuSb2F8", "space_group": "C2/m", "property": "electric field gradients and quadrupole couplings", "method": {"name": "r²SCAN+U+rVV10 (U = 3 eV on Cu)", "program": "dft", "known_error": "In our tests on 74 crystals, none a known magnet or with a U, 83 quadrupole couplings lay typically 10% from the measured ones, but small ones can be far off, and in four salts with nearly degenerate d orbitals Fe's Mössbauer splittings were mostly 1.6 to 3 times too large."}, "notes": ["The gradients are for atoms at rest. Vzz is the tensor's principal value of largest size. A coupling is the size of eQVzz/h, for the isotope's tabulated quadrupole moment Q (Stone, IAEA, INDC(NDS)-0833, 2021). A site's number counts its element's sites in the structure's order.", "Spin–orbit coupling is left out, which can move the gradients at and beside Sb. In our tests it moved some heavy elements' by next to nothing, and Bi's in Bi₂Se₃ by over half.", "The gradients are those of the magnetic state, whose order, uneven filling of the orbitals or slight distortion can give a site a gradient or an asymmetry that the structure's symmetry forbids. Where it makes a site's atoms differ, the largest is given. An NQR line leaves out the hyperfine field of that order, which would split it.", "The remaining notes are on the crystal's structure and ground state.", "In our tests on five chlorides and bromides, the gap in r²SCAN with a U was up to 1.5 eV too narrow. We have tested no fluoride, whose gap may be several eV too narrow.", "r²SCAN+U+rVV10 can choose the wrong magnetic order, or give one to a crystal that really has none."], "caution": "Some of these results are doubtful; see the notes after them.", "structure": {"cell": {"a": 9.624, "b": 7.511, "c": 4.762, "beta": 106.76}, "sites": [["Cu", "2a", 0, 0, 0], ["Sb", "4i", 0.3002, 0, 0.573], ["F", "4i", 0.1164, 0, 0.7554], ["F", "4i", 0.3885, 0, 0.241], ["F", "8j", 0.1552, 0.1685, 0.2985]], "relaxed_in": "r²SCAN+U+rVV10 (U = 3 eV on Cu)", "starting_structure": "a calculated one from the Alexandria database"}, "values": {"sites": {"Cu": {"Vzz_1e21_V_per_m2": 21.2, "asymmetry": 0.29, "Vzz_axis": "towards a neighbouring F", "isotope": "63Cu", "quadrupole_coupling_size_MHz": 113, "highest_NQR_line_MHz": 57.1}, "Sb": {"Vzz_1e21_V_per_m2": -27.3, "asymmetry": 0.7, "isotope": "121Sb", "quadrupole_coupling_size_MHz": 359, "highest_NQR_line_MHz": 99.8}, "F1": {"Vzz_1e21_V_per_m2": 15.0, "asymmetry": 0.16}, "F2": {"Vzz_1e21_V_per_m2": 9.59, "asymmetry": 0.19}, "F3": {"Vzz_1e21_V_per_m2": -9.19, "asymmetry": 0.98}}}, "ground_state": {"method": "r²SCAN+U+rVV10", "program": "dft", "energy_above_hull_meV_per_atom": 72, "magnetic_order": "antiferromagnetic"}, "notes_on_the_results": {"notes": ["By Löwdin's projections, Cu's d orbitals hold 9.16 electrons, and dxy + dx²−y² − (dxz + dyz)/2 − dz² is +0.78, with z along the axis of Vzz. These counts move charge from anions to cations, so they compare only between sites with like neighbours, and to about 0.03 electron. A positive imbalance makes Vzz more positive, but uneven p orbitals, which aren't counted, often outweigh it.", "Where the asymmetry is near 1, Vzz's sign and axis say little.", "The remaining notes are on the crystal's structure and ground state.", "The electrons with a U may settle in several states, and this is the lowest that a search found in this cell."]}, "run_times": {"this_property": ["r²SCAN+U+rVV10 single point with electric field gradients (22 atoms, 128 k-points, spin-polarised): 31 s on 16 vCPUs (AMD EPYC).", "r²SCAN+U+rVV10 single point (22 atoms, 128 k-points, spin-polarised): 40 s on 16 vCPUs (AMD EPYC).", "Together these used 19 vCPU-minutes."]}}